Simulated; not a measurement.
{"formula": "BiMo2O7(O3)", "space_group": "P2_1/m", "property": "infrared spectrum", "method": {"name": "r²SCAN+rVV10, from the harmonic vibrations at Γ and the Born charges, with those charges from Berry phases, and with the electronic permittivity in HSE06", "program": "dft", "known_error": "In our tests of r²SCAN on 200 measured infrared and Raman lines of 41 crystals, half of the frequencies were within 1.6% and nine in ten within 7%, soft ones worst, but no intensity was compared with a measurement; none of those tests was on a magnet."}, "notes": ["In our tests HSE06's electronic permittivity was 5% below the measured one in MnO, and 7 to 25% below PBEsol+U's in four oxides.", "By symmetry, the optical modes are 21Ag + 18Bg, seen in Raman spectra alone; and 17Au + 19Bu, seen in infrared spectra alone.", "Only a few kinds of bond are examined in naming a mode's motion, so it may also stretch others.", "The lines are at their harmonic, transverse frequencies, and a negative one is imaginary. Stability away from Γ wasn't calculated. Intensities are areas, averaged over directions and for a mole of the formula as it's written. A relative one has the largest as 100, and is null where symmetry forbids the line. Brackets give the direction of the field that is absorbed. Only the main shares of the kinetic energy are given.", "The values leave out spin–orbit coupling.", "The remaining notes are on the crystal's structure and ground state.", "r²SCAN+rVV10 can choose the wrong magnetic order, or give one to a crystal that really has none."], "caution": "Some of these results are doubtful; see the notes after them.", "structure": {"cell": {"a": 5.701, "b": 11.502, "c": 6.155, "beta": 115.14}, "sites": [["Bi", "2e", 0.2461, 0.25, 0.1433], ["Mo", "4f", 0.4087, 0.596, 0.2952], ["O", "2e", 0.5148, 0.25, 0.5536], ["O", "2e", 0.9468, 0.25, 0.4288], ["O", "4f", 0.0144, 0.154, 0.3453], ["O", "4f", 0.079, 0.6168, 0.1369], ["O", "4f", 0.4479, 0.0662, 0.3382], ["O", "4f", 0.4498, 0.1243, 0.8942]], "relaxed_in": "r²SCAN+rVV10", "starting_structure": "a calculated one from the Alexandria database"}, "values": {"infrared_active_lines": 36, "strongest_line_cm-1": null, "as_calculated_for_the_unstable_structure": {"strongest_line_cm-1": 519, "its_intensity_km_per_mol": 3473, "total_intensity_km_per_mol": 11574, "highest_polar_longitudinal_frequency_cm-1": 1083, "lines": [{"frequency_cm-1": -44, "symmetry": "Bg", "relative_intensity": null, "raman_active": true, "kinetic_energy": "O 93%"}, {"frequency_cm-1": 22, "symmetry": "Au (∥ b)", "relative_intensity": 0, "raman_active": false, "kinetic_energy": "O 87%"}, {"frequency_cm-1": 39, "symmetry": "Ag", "relative_intensity": null, "raman_active": true, "kinetic_energy": "Bi 43%, O 33%, Mo 24%"}, {"frequency_cm-1": 55, "symmetry": "Ag", "relative_intensity": null, "raman_active": true, "kinetic_energy": "O 57%, Bi 38%"}, {"frequency_cm-1": 61, "symmetry": "Bg", "relative_intensity": null, "raman_active": true, "kinetic_energy": "O 52%, Mo 32%, Bi 17%"}, {"frequency_cm-1": 64, "symmetry": "Ag", "relative_intensity": null, "raman_active": true, "kinetic_energy": "O 46%, Bi 45%"}, {"frequency_cm-1": 65, "symmetry": "Bu (⊥ b)", "relative_intensity": 0, "raman_active": false, "kinetic_energy": "O 94%", "motion": "shifts O₃ groups"}, {"frequency_cm-1": 67, "symmetry": "Au (∥ b)", "relative_intensity": 0, "raman_active": false, "kinetic_energy": "O 58%, Mo 38%"}, {"frequency_cm-1": 70, "symmetry": "Bg", "relative_intensity": null, "raman_active": true, "kinetic_energy": "Bi 74%, O 17%"}, {"frequency_cm-1": 71, "symmetry": "Au (∥ b)", "relative_intensity": 7, "raman_active": false, "kinetic_energy": "Bi 56%, Mo 24%, O 20%"}, {"frequency_cm-1": 84, "symmetry": "Ag", "relative_intensity": null, "raman_active": true, "kinetic_energy": "Bi 40%, O 36%, Mo 24%"}, {"frequency_cm-1": 90, "symmetry": "Bu (⊥ b)", "relative_intensity": 3, "raman_active": false, "kinetic_energy": "Bi 51%, Mo 26%, O 23%"}, {"frequency_cm-1": 112, "symmetry": "Bu (⊥ b)", "relative_intensity": 8, "raman_active": false, "kinetic_energy": "Bi 52%, Mo 25%, O 23%"}, {"frequency_cm-1": 118, "symmetry": "Au (∥ b)", "relative_intensity": 0, "raman_active": false, "kinetic_energy": "O 57%, Mo 43%"}, {"frequency_cm-1": 137, "symmetry": "Bg", "relative_intensity": null, "raman_active": true, "kinetic_energy": "O 95%", "motion": "turns O₃ groups"}, {"frequency_cm-1": 144, "symmetry": "Bu (⊥ b)", "relative_intensity": 3, "raman_active": false, "kinetic_energy": "O 85%"}, {"frequency_cm-1": 144, "symmetry": "Au (∥ b)", "relative_intensity": 0, "raman_active": false, "kinetic_energy": "O 87%"}, {"frequency_cm-1": 151, "symmetry": "Ag", "relative_intensity": null, "raman_active": true, "kinetic_energy": "O 71%, Mo 22%"}, {"frequency_cm-1": 157, "symmetry": "Bg", "relative_intensity": null, "raman_active": true, "kinetic_energy": "O 82%, Mo 18%"}, {"frequency_cm-1": 158, "symmetry": "Au (∥ b)", "relative_intensity": 0, "raman_active": false, "kinetic_energy": "O 74%, Mo 26%"}, {"frequency_cm-1": 160, "symmetry": "Bg", "relative_intensity": null, "raman_active": true, "kinetic_energy": "O 50%, Mo 50%"}, {"frequency_cm-1": 170, "symmetry": "Ag", "relative_intensity": null, "raman_active": true, "kinetic_energy": "O 57%, Mo 31%"}, {"frequency_cm-1": 174, "symmetry": "Ag", "relative_intensity": null, "raman_active": true, "kinetic_energy": "O 88%"}, {"frequency_cm-1": 178, "symmetry": "Bu (⊥ b)", "relative_intensity": 0, "raman_active": false, "kinetic_energy": "O 97%"}, {"frequency_cm-1": 196, "symmetry": "Bu (⊥ b)", "relative_intensity": 0, "raman_active": false, "kinetic_energy": "O 51%, Mo 46%"}, {"frequency_cm-1": 199, "symmetry": "Bg", "relative_intensity": null, "raman_active": true, "kinetic_energy": "O 61%, Mo 38%"}, {"frequency_cm-1": 208, "symmetry": "Au (∥ b)", "relative_intensity": 4, "raman_active": false, "kinetic_energy": "O 92%", "motion": "turns O₃ groups"}, {"frequency_cm-1": 216, "symmetry": "Ag", "relative_intensity": null, "raman_active": true, "kinetic_energy": "O 81%, Mo 18%"}, {"frequency_cm-1": 223, "symmetry": "Au (∥ b)", "relative_intensity": 26, "raman_active": false, "kinetic_energy": "O 84%, Mo 16%"}, {"frequency_cm-1": 223, "symmetry": "Bg", "relative_intensity": null, "raman_active": true, "kinetic_energy": "O 73%, Mo 26%"}, {"frequency_cm-1": 229, "symmetry": "Bg", "relative_intensity": null, "raman_active": true, "kinetic_energy": "O 81%, Mo 19%"}, {"frequency_cm-1": 229, "symmetry": "Bu (⊥ b)", "relative_intensity": 2, "raman_active": false, "kinetic_energy": "O 96%", "motion": "turns O₃ groups"}, {"frequency_cm-1": 232, "symmetry": "Au (∥ b)", "relative_intensity": 0, "raman_active": false, "kinetic_energy": "O 96%"}, {"frequency_cm-1": 240, "symmetry": "Ag", "relative_intensity": null, "raman_active": true, "kinetic_energy": "O 93%"}, {"frequency_cm-1": 245, "symmetry": "Bu (⊥ b)", "relative_intensity": 3, "raman_active": false, "kinetic_energy": "O 88%", "motion": "shifts O₃ groups"}, {"frequency_cm-1": 257, "symmetry": "Ag", "relative_intensity": null, "raman_active": true, "kinetic_energy": "O 73%, Mo 24%"}, {"frequency_cm-1": 275, "symmetry": "Ag", "relative_intensity": null, "raman_active": true, "kinetic_energy": "O 89%"}, {"frequency_cm-1": 291, "symmetry": "Bu (⊥ b)", "relative_intensity": 1, "raman_active": false, "kinetic_energy": "O 75%, Mo 25%"}, {"frequency_cm-1": 297, "symmetry": "Bg", "relative_intensity": null, "raman_active": true, "kinetic_energy": "O 98%"}, {"frequency_cm-1": 327, "symmetry": "Bg", "relative_intensity": null, "raman_active": true, "kinetic_energy": "O 69%, Mo 29%"}, {"frequency_cm-1": 332, "symmetry": "Bu (⊥ b)", "relative_intensity": 0, "raman_active": false, "kinetic_energy": "O 96%"}, {"frequency_cm-1": 339, "symmetry": "Au (∥ b)", "relative_intensity": 3, "raman_active": false, "kinetic_energy": "O 91%"}, {"frequency_cm-1": 343, "symmetry": "Au (∥ b)", "relative_intensity": 0, "raman_active": false, "kinetic_energy": "O 93%"}, {"frequency_cm-1": 345, "symmetry": "Ag", "relative_intensity": null, "raman_active": true, "kinetic_energy": "O 75%, Mo 25%"}, {"frequency_cm-1": 351, "symmetry": "Bu (⊥ b)", "relative_intensity": 0, "raman_active": false, "kinetic_energy": "O 94%"}, {"frequency_cm-1": 361, "symmetry": "Bg", "relative_intensity": null, "raman_active": true, "kinetic_energy": "O 73%, Mo 26%"}, {"frequency_cm-1": 366, "symmetry": "Bu (⊥ b)", "relative_intensity": 0, "raman_active": false, "kinetic_energy": "O 92%"}, {"frequency_cm-1": 366, "symmetry": "Ag", "relative_intensity": null, "raman_active": true, "kinetic_energy": "O 82%, Mo 18%"}, {"frequency_cm-1": 371, "symmetry": "Ag", "relative_intensity": null, "raman_active": true, "kinetic_energy": "O 74%, Mo 26%"}, {"frequency_cm-1": 436, "symmetry": "Au (∥ b)", "relative_intensity": 14, "raman_active": false, "kinetic_energy": "O 87%"}, {"frequency_cm-1": 462, "symmetry": "Bu (⊥ b)", "relative_intensity": 3, "raman_active": false, "kinetic_energy": "O 90%"}, {"frequency_cm-1": 463, "symmetry": "Ag", "relative_intensity": null, "raman_active": true, "kinetic_energy": "O 85%, Mo 15%"}, {"frequency_cm-1": 514, "symmetry": "Bg", "relative_intensity": null, "raman_active": true, "kinetic_energy": "O 100%"}, {"frequency_cm-1": 519, "symmetry": "Au (∥ b)", "relative_intensity": 100, "raman_active": false, "kinetic_energy": "O 80%, Mo 19%", "motion": "stretches Mo–O"}, {"frequency_cm-1": 534, "symmetry": "Bu (⊥ b)", "relative_intensity": 36, "raman_active": false, "kinetic_energy": "O 79%, Mo 21%"}, {"frequency_cm-1": 542, "symmetry": "Ag", "relative_intensity": null, "raman_active": true, "kinetic_energy": "O 99%"}, {"frequency_cm-1": 670, "symmetry": "Bg", "relative_intensity": null, "raman_active": true, "kinetic_energy": "O 91%", "motion": "stretches Mo–O"}, {"frequency_cm-1": 704, "symmetry": "Bg", "relative_intensity": null, "raman_active": true, "kinetic_energy": "O 95%", "motion": "stretches Mo–O"}, {"frequency_cm-1": 704, "symmetry": "Ag", "relative_intensity": null, "raman_active": true, "kinetic_energy": "O 92%", "motion": "stretches Mo–O"}, {"frequency_cm-1": 715, "symmetry": "Bu (⊥ b)", "relative_intensity": 3, "raman_active": false, "kinetic_energy": "O 100%", "motion": "bends O₃ groups"}, {"frequency_cm-1": 715, "symmetry": "Ag", "relative_intensity": null, "raman_active": true, "kinetic_energy": "O 99%", "motion": "bends O₃ groups"}, {"frequency_cm-1": 745, "symmetry": "Au (∥ b)", "relative_intensity": 13, "raman_active": false, "kinetic_energy": "O 90%", "motion": "stretches Mo–O"}, {"frequency_cm-1": 793, "symmetry": "Bu (⊥ b)", "relative_intensity": 3, "raman_active": false, "kinetic_energy": "O 87%", "motion": "stretches Mo–O"}, {"frequency_cm-1": 871, "symmetry": "Au (∥ b)", "relative_intensity": 0, "raman_active": false, "kinetic_energy": "O 81%, Mo 19%", "motion": "stretches Mo–O"}, {"frequency_cm-1": 876, "symmetry": "Bu (⊥ b)", "relative_intensity": 60, "raman_active": false, "kinetic_energy": "O 80%, Mo 20%", "motion": "stretches Mo–O"}, {"frequency_cm-1": 878, "symmetry": "Bg", "relative_intensity": null, "raman_active": true, "kinetic_energy": "O 80%, Mo 20%", "motion": "stretches Mo–O"}, {"frequency_cm-1": 883, "symmetry": "Ag", "relative_intensity": null, "raman_active": true, "kinetic_energy": "O 80%, Mo 19%", "motion": "stretches Mo–O"}, {"frequency_cm-1": 903, "symmetry": "Au (∥ b)", "relative_intensity": 5, "raman_active": false, "kinetic_energy": "O 100%", "motion": "stretches O–O antisymmetrically"}, {"frequency_cm-1": 917, "symmetry": "Bg", "relative_intensity": null, "raman_active": true, "kinetic_energy": "O 99%", "motion": "stretches O–O antisymmetrically"}, {"frequency_cm-1": 952, "symmetry": "Au (∥ b)", "relative_intensity": 4, "raman_active": false, "kinetic_energy": "O 94%", "motion": "stretches Mo–O"}, {"frequency_cm-1": 960, "symmetry": "Bu (⊥ b)", "relative_intensity": 28, "raman_active": false, "kinetic_energy": "O 91%", "motion": "stretches Mo–O"}, {"frequency_cm-1": 970, "symmetry": "Bg", "relative_intensity": null, "raman_active": true, "kinetic_energy": "O 90%", "motion": "stretches Mo–O"}, {"frequency_cm-1": 970, "symmetry": "Ag", "relative_intensity": null, "raman_active": true, "kinetic_energy": "O 90%", "motion": "stretches Mo–O"}, {"frequency_cm-1": 1083, "symmetry": "Bu (⊥ b)", "relative_intensity": 0, "raman_active": false, "kinetic_energy": "O 100%", "motion": "stretches O–O symmetrically"}, {"frequency_cm-1": 1083, "symmetry": "Ag", "relative_intensity": null, "raman_active": true, "kinetic_energy": "O 100%", "motion": "stretches O–O symmetrically"}]}}, "ground_state": {"method": "r²SCAN+rVV10", "program": "dft", "energy_above_hull_meV_per_atom": 133, "magnetic_order": "ferromagnetic", "kind_of_order_is_decided_in_this_method": false}, "notes_on_the_results": {"notes": ["No line or strength counts as a value, since the structure is unstable.", "The Born charges, as means over directions and each element's atoms, are 5.28 for Bi, 5.15 for Mo and −1.56 for O. A line's dipole needn't follow from the mean Born charges, since their principal values run from 3.82 to 7.34 for Mo and from −4.84 to 1.44 for O.", "An imaginary frequency means that in r²SCAN+rVV10 the crystal would distort along that vibration. Moving the atoms along the vibration at 44i cm⁻¹ would lower the space group to P-1.", "The polar mode at 22 cm⁻¹ is so soft that a small error in the forces would move it far.", "The remaining notes are on the crystal's structure and ground state.", "The magnetic order is undecided, since the lowest states are too close to rank with confidence.", "Where a spin is spread over several atoms, as here, the gap in r²SCAN+rVV10 was typically about half of HSE06's in our tests."]}, "run_times": {"this_property": ["r²SCAN+rVV10 finite-difference Γ-point phonons with their ground state (26 atoms, 48 k-points, spin-polarised): 9.3 min on 16 vCPUs (AMD EPYC).", "r²SCAN+rVV10 single point with Berry-phase polarisation, 43 runs (26 atoms, 75 k-points, spin-polarised): 22 s to 2.0 min each on 16 vCPUs, summing to 29 min.", "HSE06 single point (26 atoms, 12 k-points, spin-polarised): 34 s on 16 vCPUs (Intel Xeon).", "HSE06 DFPT permittivity and Born charges with their ground state (26 atoms, 12 k-points, further k-points of its own for the field's response, spin-polarised): 4.8 min on 32 vCPUs (AMD EPYC).", "Together these used 13 vCPU-hours."]}}